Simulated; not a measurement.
{"step": "CHOH* → COH* + H*", "face": "Ru(0001)", "about": "Part of a network of reactions for the thermal atomic layer deposition of Ru on itself. The slab was cut from the crystal at rev-vdW-DF2's lattice (a = 2.711, c = 4.276 Å), and is 6.4 Å thick, with its lowest 50% of atoms held. In rev-vdW-DF2's tests of this slab with Cl, CO and an adatom, a finer k-mesh than the energies' moved an energy of adsorption by up to 0.01 eV (0.5%), a wider cell (where the site was the same) by 0.01 eV (0.6%), and more held layers by 0.07 eV (3.3%), where the percentages are of those energies' mean size.", "method": "Plane-wave PAW DFT in our DFT code. rev-vdW-DF2 made the structures and vibrations, from starts that learned potentials proposed, and r²SCAN+rVV10, optB88-vdW and RPBE are single points on those structures. optB88-vdW is close kin to rev-vdW-DF2, so their agreement shows little, and RPBE has no dispersion, so it binds large fragments too weakly. A star marks what is adsorbed. Each fragment is alone in its cell on a clean face, where a film that grows is crowded and rough. Energies are electronic, with no zero-point energy unless they say so. The slab is Ru64, with its lowest 32 atoms held, in a cell of 1.02 nm² by 22.5 Å, with a dipole correction. Its k-mesh is 2×2 shifted for structures and 3×3 shifted for energies, which are extrapolated from a Gaussian smearing of 0.2 eV. Each energy had a search for lower electronic states. rev-vdW-DF2's also tested for a magnet, and the other methods have spin only where it found one. Wavenumbers are with the slab held still, so by the reduced mass the stretch of a bond to one of its atoms is too low, by up to about half where that atom is much the lighter. Reactants and products are each at their lowest found, and apart, from runs that aren't among those timed here. Atoms count as bonded within 1.22 times the sum of their covalent radii plus 0.1 Å, and hollows of different stacking aren't told apart.", "search": "The learned potential PET-MAD began 18 scans and 40 guesses with the bonds half made, and refined the lowest, which it also tried at 24 other places. Another learned potential climbed from 32 copies of the lowest tops. DFT tried 2 of the lowest paths, and a lower one may exist. Moves between sites and conformers are taken to be faster than the step. One calculator jumped between all these structures, which is the likely cause of any warning on its trajectory's energy.", "known_errors": ["Against 15 barriers of small molecules on Ru, Rh, Ir and NiAl, derived from measurements (three are those of functionals that match molecular beams, one of them RPBE), the mean absolute error was 0.41 eV (46% of the mean size) in rev-vdW-DF2, 0.50 (55%) in r²SCAN+rVV10, 0.35 (39%) in optB88-vdW and 0.16 (18%) in RPBE. On average rev-vdW-DF2 put the 7 from the gas 0.56 eV (77%) too low, the 5 splittings on the surface 0.29 eV (31%) too low and the 3 recombinations 0.28 eV (22%) too high. In rev-vdW-DF2, 29 differences between them of over 0.2 eV (0.87 on average) were 58% off, and 86% had the right sign. So rev-vdW-DF2 missed our pass mark (0.2 eV and 25%, with differences under 50% off and 85% right in sign). RPBE met it. Trends between faces are barely tested. No measured case had a halogen, a precursor or a large ligand, or was on Mo or a silicide.", "A random 162 steps were searched again on PET-MAD alone, about three times as hard and from another seed. In rev-vdW-DF2 its top was over 0.1 eV lower (about 14% of a typical barrier) in 24, and that much higher in 11. Only 10 of the lower ones were converged saddles that lead to the products, and those were at most 0.5 eV lower.", "As a test of the program alone, VASP made r²SCAN+rVV10 single points on the same structures for 1099 steps of smaller fragments without spin. Its barriers differed from our DFT code's by a mean 0.004 eV (0.6% of their mean size), and by at most 0.03."], "outcome": "The top is a saddle that was converged on DFT's forces, with a negative curvature along its mode. DFT relaxations from its two sides gave the structures before and after it. Those could stop at 0.05 eV/Å, so either may be a shelf and no true minimum. The saddle's mode hardly changes the reacting C–H distance, so it's mainly another motion, such as a turn, a slide or an approach to the slab.", "top_above_the_reactants_eV": {"rev-vdW-DF2": 0.18, "r²SCAN+rVV10": 0.14, "optB88-vdW": 0.22, "RPBE": 0.2, "range": "0.08 eV, 43% of their mean size (0.08 eV without RPBE)"}, "reaction_energy_eV": {"rev-vdW-DF2": -0.92, "r²SCAN+rVV10": -0.97, "optB88-vdW": -0.84, "RPBE": -0.97, "range": "0.13 eV, 14% of their mean size (0.13 eV without RPBE)", "signs": "agree"}, "rates": {"about": "By transition-state theory, at kT/h over the highest in free energy of the top and the two sides, with no tunnelling, diffusion or count of equivalent paths. Where two fragments meet, a constant is per site, and is to be multiplied by both coverages. The adsorbate's atoms vibrate harmonically on a rigid slab, with imaginary modes and those under 50 cm⁻¹ raised to that, which understates the entropy of what is loosely bound.", "°C": [200, 300, 400], "forward": {"rev-vdW-DF2_zero_point_change_to_the_top_eV": -0.06, "rev-vdW-DF2_prefactor_over_the_top_at_300_°C_per_s": "1.1e+13", "log10_rate_constant_per_s": {"rev-vdW-DF2": [11.7, 12.0, 12.1], "r²SCAN+rVV10": [12.1, 12.3, 12.4], "optB88-vdW": [11.2, 11.6, 11.8], "RPBE": [11.5, 11.8, 12.0], "range": [0.9, 0.7, 0.6], "range_without_RPBE": [0.9, 0.7, 0.6]}}, "backward": {"rev-vdW-DF2_zero_point_change_to_the_top_eV": 0.08, "rev-vdW-DF2_prefactor_over_the_top_at_300_°C_per_s": "2.1e+12", "log10_rate_constant_per_s": {"rev-vdW-DF2": [-0.2, 2.0, 3.5], "r²SCAN+rVV10": [-0.4, 1.8, 3.4], "optB88-vdW": [0.2, 2.3, 3.8], "RPBE": [-0.9, 1.4, 3.0], "range": [1.1, 0.9, 0.8], "range_without_RPBE": [0.6, 0.5, 0.4]}}}, "in_rev-vdW-DF2": {"apart": {"CHOH*": "C to 2 Ru; O to 1 Ru", "COH*": "C to 3 Ru", "H*": "H to 3 Ru"}, "along_the_path": {"before": {"eV_against_the_top_on_the_structures_mesh": -0.18, "parting_C1–H2_Å": 1.1, "bonded": "C to 2 Ru; O to 1 Ru"}, "top": {"eV_against_the_top_on_the_structures_mesh": 0.0, "parting_C1–H2_Å": 1.14, "bonded": "C to 3 Ru; O to 1 Ru"}, "after": {"eV_against_the_top_on_the_structures_mesh": -1.09, "parting_C1–H2_Å": 3.12, "bonded": "C to 3 Ru; H to 3 Ru"}}, "at_the_top": {"bonds_to_the_slab_Å": {"C1–Ru(s)": [2.02, 2.12, 2.32], "O3–Ru(s)": [2.27]}, "own_bonds_Å": {"C1–H2": 1.14, "C1–O3": 1.44, "O3–H4": 0.98}, "bader_charge_e": -0.4, "bader_charges_e": {"C1": -0.0, "H2": 0.05, "O3": -1.01, "H4": 0.56}, "work_function_eV": {"clean": 5.3, "with_it": 4.82}, "d_band_centre_of_the_bonded_atoms_when_clean_eV": -1.46, "largest_move_of_a_slab_atom_Å": 0.12, "wavenumbers_cm-1": "268i 140 175 319 427 491 578 879 1064 1202 2567 3485", "structure_Å": "C1 0.00 0.00 1.45; H2 0.63 -0.75 2.04; O3 -0.14 1.21 2.20; H4 0.71 1.41 2.67; Ru(s) -1.36 -0.61 0.09; Ru(s) 1.49 -0.58 0.06; Ru(s) 0.06 1.83 0.03"}}, "run_times": ["a search for a fragment's poses with the learned potential PET-MAD (68 atoms): 105 s on 16 vCPUs (AMD EPYC).", "a search for a step's saddles with the learned potential PET-MAD (68 atoms): 347 s on 16 vCPUs (AMD EPYC).", "rev-vdW-DF2 search for a saddle and its ends in our DFT code, with the learned potential PET-MAD choosing the steps (68 atoms): 574 s on 16 vCPUs (AMD EPYC).", "rev-vdW-DF2 relaxation of a slab in our DFT code (64 atoms): 29 s on 16 vCPUs (AMD EPYC).", "rev-vdW-DF2 single point on a slab in our DFT code, with a search for lower electronic states, 3 runs (64 to 68 atoms): 16 to 310 s each on 16 vCPUs (AMD EPYC).", "r²SCAN+rVV10 single point on a slab in our DFT code, with a search for lower electronic states, 2 runs (64 to 68 atoms): 116 to 130 s each on 16 vCPUs (AMD EPYC).", "optB88-vdW single point on a slab in our DFT code, with a search for lower electronic states, 2 runs (64 to 68 atoms): 32 to 38 s each on 16 vCPUs (AMD EPYC).", "RPBE single point on a slab in our DFT code, with a search for lower electronic states, 2 runs (64 to 68 atoms): 24 to 28 s each on 16 vCPUs (AMD EPYC).", "searches for saddles and their ends with a learned potential, and not DFT (68 atoms): 36 s on one shared H100.", "rev-vdW-DF2 force constants of an adsorbate by finite differences in our DFT code (68 atoms): 258 s on 16 vCPUs (AMD EPYC)."]}